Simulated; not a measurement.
{"formula": "Ta2O5", "space_group": "C2/c", "property": "point defect", "of": {"defect": "O vacancy", "site": ["O", "8f", 0.1103, 0.4452, 0.975]}, "method": {"name": "HSE06 supercell at one k-point, with the atoms relaxed from where r²SCAN left them after a search in PBEsol, and corrected for its size, with r²SCAN's changes of energy in a larger supercell of 168 atoms", "program": "VASP 6.6.1, with our DFT code for the band gap and the permittivities, and pydefect 0.10.1 for the correction", "known_error": "Seven anion vacancies' levels were 0.5 eV from measured ones on average; those tests had no larger supercell and no relaxation in the hybrid."}, "notes": ["An element's sites are numbered in the order in which the structure lists them.", "In such a compound of Ta, HSE06's gap may be too wide as well as too narrow, and the levels' depths err with it.", "The remaining notes are on the crystal's structure and ground state.", "In a wide-gap oxide of Ti, V, Nb, Ta, Mo or W, the gap in r²SCAN is typically 0 to 15% below the measured edge of absorption, by our tests."], "caution": "Some of these results are doubtful; see the notes after them.", "structure": {"cell": {"a": 12.82, "b": 4.867, "c": 5.534, "beta": 103.83}, "sites": [["Ta", "8f", 0.1403, 0.2463, 0.2653], ["O", "4e", 0, 0.1032, 0.25], ["O", "8f", 0.1103, 0.4452, 0.975], ["O", "8f", 0.2049, 0.0707, 0.6276]], "relaxed_in": "r²SCAN", "starting_structure": "a calculated one from the Open Quantum Materials Database"}, "values": {"host_band_gap_eV": 4.7, "stable_charges": [2, 1, 0], "further_charges_may_be_stable": true, "transition_levels": [{"charges": "+2/+1", "above_valence_band_eV": 4.0, "below_conduction_band_eV": 0.7}, {"charges": "+1/0", "above_valence_band_eV": 4.34, "below_conduction_band_eV": 0.36}], "capture_of_a_carrier": {"charge_before": 1, "captures": "hole", "zero_phonon_line_eV": 4.0, "relaxation_energy_eV": 1.06, "mean_phonon_energy_meV": 69, "huang_rhys_factor": 15.3, "classical_barrier_to_nonradiative_capture_eV": 2.05, "emission_peak_if_radiative_eV": 2.95, "emission_width_at_300_K_eV": 0.68}}, "ground_state": {"method": "r²SCAN", "program": "our DFT code", "energy_above_hull_meV_per_atom": 0, "magnetic_order": "none"}, "notes_on_the_results": {"notes": ["Charges from +2 to 0 were calculated, in a supercell of 70 atoms whose images lie 9.7 Å apart. There, at one mean-value k-point, away from Γ, VASP relaxed 23 defect structures with PBEsol, and then, with r²SCAN, the best at each charge that the defect held. A relaxation stops, often at its first step in the second functional, once it is predicted to gain under 4 meV more in the first or 8 meV in the second, and that gain is counted. One that runs out of steps may have up to 50 meV left. The size correction (after Kumagai and Oba) uses a static permittivity of 20 to 47 by axis. Each of three sites of O had its own search through the charges. The numbers here are for the site O2, on which the defect costs least in r²SCAN, to within 0.1 eV, in mid-gap.", "VASP then relaxed the perfect cell and four of the defect's structures in HSE06, on the same lattice. The perfect cell's atoms moved by up to 0.04 Å, which gained 0.08 eV, and the defect's structures were given the same moves beforehand. The valence-band top is the perfect cell's highest level, moved by r²SCAN's step from its k-point to the true top. The gap of 4.70 eV is HSE06's by our DFT code on r²SCAN's structure, plus the 0.01 eV by which relaxing widened it at the cell's k-point. These values leave out spin–orbit coupling, which narrows the ground state's gap by 0.04 eV.", "With r²SCAN, VASP also relaxed the states that are stable or nearly so in a larger supercell, of 168 atoms whose images lie 12.8 Å apart, and corrected them likewise. That changed their energies by +0.05 eV at +2, −0.02 eV at +1 and +0.02 eV at 0. HSE06 wasn't run in that cell, and its energies at those charges are given the same changes.", "As the Fermi level rises through the gap, the defect's charge goes from +2 to +1, then 0. (+2/+1) lies 4.00 eV above the valence-band top and 0.70 eV below the conduction-band bottom. (+1/0) lies 4.34 eV above the valence-band top and 0.36 eV below the conduction-band bottom.", "Counting from the valence-band top, the study from r²SCAN's energies, in HSE06's gap of 4.69 eV on r²SCAN's structure, has (+2/+1) at 3.84 eV; (+1/0) unsettled at 4.33 eV. That study's energy at a charge of +1 isn't plain r²SCAN's, whose self-interaction tends to spread a carrier. The trapped electron's energy is taken from its orbital, as calculated in the same structure without that carrier.", "At a charge of +2, its 2 nearest Ta (at first 1.83 to 1.99 Å away) move about 0.3 Å outwards. At a charge of +1, with one unpaired electron and 69% of the atoms' spin on one Ta, its 2 nearest Ta (at first 1.83 to 1.99 Å away) move about 0.2 Å outwards. At a charge of 0, its 2 nearest Ta (at first 1.83 to 1.99 Å away) move about 0.2 Å inwards.", "The defect's own relaxation in HSE06 gained 0.01 eV at +2, 0.03 eV at +1 and 0.01 eV at 0. With self-interaction taken out, the study in r²SCAN traps an electron 0.86 eV from the conduction-band bottom, at a charge of +1. Methods can differ by half an eV or more on such a carrier, even on one structure.", "At a charge of +1 the defect can capture a hole from the valence-band top, which frees 4.00 eV. The atoms then move, by 3.7 amu^½ Å in mass-weighted distance, and give 1.06 eV to phonons, so the emission peaks at 2.95 eV. Of that relaxation, 0.33 eV is the correction for the cell's size, mostly for the ions' polarisation beyond it. The motion and its forces are only those within the cell. By the forces that set off that motion, the phonons' mean energy is 69 meV, and so the Huang–Rhys factor is 15. That makes the band 0.64 eV wide at half its height in the cold, and 0.68 eV at 300 K. The two states' parabolas cross 2.1 eV up, which is the classical barrier to capture without light. Any error in HSE06's gap passes into these energies. Stiff modes rule the phonons' mean energy, so the Huang–Rhys factor is a lower bound. In our one test, HSE06 put the emission of C in GaN 0.6 eV too low.", "No run was made at a negative charge, since the search stops where PBEsol shows no level of the defect's own for more electrons, so such a state isn't ruled out.", "The levels on the other sites are only for information, and are from r²SCAN's energies in the first supercell, counted from HSE06's valence-band top. On O3 it costs 0.65 eV more in mid-gap, and has (+2/+1) at 3.84 eV; (+1/0) at 3.95 eV; (0/−2) unsettled at 4.39 eV. On O1 it costs 0.82 eV more in mid-gap, and has (+2/+1) at 3.75 eV; (+1/0) at 3.80 eV. Another site is within 0.1 eV of the cheapest somewhere in the gap, and its acceptor and deepest levels may differ from the reported site's by over 0.25 eV, so the real crystal may have both sites' levels. So a lower state on another site may have been missed."]}, "run_times": {"this_property": ["Our DFT code, r²SCAN single point (14 atoms, 60 k-points): 4 s on 4 vCPUs (AMD EPYC).", "Our DFT code, HSE06 single point with band energies (14 atoms, 36 k-points, bands at 7 k-points): 61 s on 16 vCPUs (AMD EPYC).", "Our DFT code, r²SCAN single point with band energies (14 atoms, 120 k-points, bands at 4 k-points): 8 s on 4 vCPUs (AMD EPYC).", "Our DFT code, r²SCAN DFPT Γ-point phonons, permittivity and Born charges with their ground state (14 atoms, 60 k-points, 60-point k-mesh for the density and further k-points of its own for the field's response): 23 s on 16 vCPUs (AMD EPYC).", "pydefect, finite-size charge corrections, 36 runs: 2 to 6 s each on 4 vCPUs, summing to 84 s.", "Its runs, timed or not, include those on the perfect crystal, and the semilocal search for the defect's structures."]}}